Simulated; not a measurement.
{"formula": "Sr2MnGaO5", "space_group": "Ima2", "property": "Bader charges", "method": {"name": "r²SCAN+U (U = 1.7 eV on Mn), with Bader's analysis of the density", "program": "our DFT code", "known_error": "In our tests on over 100 crystals, our DFT code's and VASP's mean charges of an element differed by 0.01 e in the median, and by about 0.3 e at most, in perchlorates, where our DFT code's match a calculation with all the electrons."}, "notes": ["Sites are numbered by element in the order of the structure's list, and are given only where an element's atoms differ by 0.05 e or more.", "A Bader charge is not an oxidation state: in a salt it's usually smaller, and in an alloy it also counts how the atoms share the space.", "Our own script averages the atoms' charges, and gives any maximum of the density on a bond between two like atoms of a non-metal or metalloid to those atoms.", "The remaining notes are on the crystal's structure and ground state.", "In our tests on oxides, the gap in r²SCAN with a U missed measured ones by 0.5 eV on average, and was about as often too wide as too narrow.", "r²SCAN+U can choose the wrong magnetic order, or give one to a crystal that really has none."], "caution": "The crystal's structure or ground state is in some doubt; see the notes after the results.", "values": {"mean_charges_e": {"Sr": 1.61, "Mn": 1.81, "Ga": 1.85, "O": -1.37}, "charges_of_unlike_sites_e": {"O1": -1.4, "O2": -1.32, "O3": -1.41}, "mean_basin_volumes_Å3": {"Sr": 15.8, "Mn": 8.1, "Ga": 9.7, "O": 14.2}}, "structure": {"cell": {"a": 16.329, "b": 5.498, "c": 5.355}, "sites": [["Sr", "8c", 0.1121, 0.0135, 0], ["Mn", "4a", 0, 0, 0.4973], ["Ga", "4b", 0.25, 0.5695, 0.04], ["O", "4b", 0.25, 0.6222, 0.3882], ["O", "8c", 0.0049, 0.7484, 0.2483], ["O", "8c", 0.1457, 0.0422, 0.4804]], "relaxed_in": "r²SCAN+U (U = 1.7 eV on Mn)", "starting_structure": "a calculated one from the Materials Project"}, "ground_state": {"method": "r²SCAN+U", "program": "our DFT code", "energy_above_hull_meV_per_atom": 0, "magnetic_order": "antiferromagnetic"}, "notes_on_the_results": {"notes": ["The remaining notes are on the crystal's structure and ground state.", "The crystal's relaxation began in space group C2 with 18 atoms in the primitive cell, and ended within 0.03 Å of the higher symmetry of space group Ima2.", "Against the structure on which the magnetic orders were first compared, the lowest one's relaxation strains the crystal by up to 2.2% and shifts atoms by up to 0.06 Å."]}, "run_times": {"this_property": ["Our DFT code, r²SCAN+U single point with Bader charges (18 atoms, 147 k-points, spin-polarised): 40 s on 16 vCPUs (AMD EPYC)."]}}